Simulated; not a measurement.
{"formula": "Sc3Ru2PdGa3", "space_group": "P-62m", "property": "orbital make-up of the electronic states", "method": {"name": "r²SCAN, with Löwdin's projections of the states", "program": "our DFT code", "known_error": "In our tests on 61 crystals, our DFT code and VASP agreed within 0.05 eV on a centre and 1 point on a share nine times in ten, but another choice of orbitals often changes a share by 10 to 60% of itself, and typically moves a centre by 0.1 eV, or by 0.3 for an early metal's d and 0.7 for a metal's p."}, "notes": ["Our DFT code projects the states on free atoms' orbitals, made orthogonal by Löwdin's method, and our own script averages over energy, so counts and shares are approximate.", "A shell's centre is the mean energy of the middle 80% of its filled states, over all its element's atoms, and its marks are the means around their 10% and 90% points. Its count includes its share of the bonds, so a formally empty shell has one too.", "Energies are from the Fermi level, and states are counted down to −12 eV, or −17 for Sc 3d, Ga 4s and Ga 4p. A shell may have gaps between its marks, so its centre is a mean and needn't be a level. Weight in a distant band can pull a mark far out, and the centre too.", "Densities of states are of both spins, and are converged to about 5%, except beside narrow peaks and in dips. Those at the Fermi level are averaged over about 0.1 eV, so beside a steep edge they take in its tail.", "The rest of the states lies in shells that aren't named, such as most elements' outer s, or in no orbital, as between the atoms. Most metals' empty p shells aren't projected on, so their neighbours' counts and shares take in part of that weight.", "The d shell of Sc is wide enough to take in part of the neighbours' states, so its weight in the filled states and at the Fermi level can be too high."], "values": {"filled_shells": {"Sc 3d": {"electrons_per_atom": 1.8, "centre_eV": -2.11, "lower_mark_eV": -5.2, "upper_mark_eV": -0.3}, "Ru 4d": {"electrons_per_atom": 7.5, "centre_eV": -2.09, "lower_mark_eV": -3.5, "upper_mark_eV": -0.9}, "Pd 4d": {"electrons_per_atom": 9.2, "centre_eV": -3.78, "lower_mark_eV": -5.2, "upper_mark_eV": -2.3}, "Ga 4s": {"electrons_per_atom": 1.2, "centre_eV": -6.7, "lower_mark_eV": -8.4, "upper_mark_eV": -2.0}, "Ga 4p": {"electrons_per_atom": 2.2, "centre_eV": -2.88, "lower_mark_eV": -5.7, "upper_mark_eV": -0.5}}, "states_at_the_fermi_level_per_eV_per_atom": 0.64, "mean_states_per_eV_per_atom_in_ranges_from_the_fermi_level": {"−1.5 to 0 eV": 0.66, "−0.3 to 0 eV": 0.56, "0 to 0.3 eV": 0.8, "0 to 1.5 eV": 0.48}, "shares_at_the_fermi_level_percent": {"Sc 3d": 35, "Ga 4p": 28, "Ru 4d": 23, "Pd 4d": 3, "Ga 4s": 2, "the rest": 9}, "states_at_the_fermi_level_per_eV_per_atom_of_its_element": {"Sc 3d": 0.66, "Ru 4d": 0.67, "Pd 4d": 0.16, "Ga 4s": 0.037, "Ga 4p": 0.54}}, "structure": {"cell": {"a": 7.191, "c": 3.368}, "sites": [["Sc", "3f", 0.3965, 0, 0], ["Ru", "2d", "1/3", "2/3", 0.5], ["Pd", "1a", 0, 0, 0], ["Ga", "3g", 0.7222, 0, 0.5]], "relaxed_in": "r²SCAN", "starting_structure": "a calculated one from the Open Quantum Materials Database"}, "ground_state": {"method": "r²SCAN", "program": "our DFT code", "energy_above_hull_meV_per_atom": 58, "magnetic_order": "none"}, "notes_on_the_results": {"notes": ["Within 1.5 eV of the Fermi level the density of states, per eV and atom and averaged over about 0.1 eV, is highest (1.01) at −1.30 eV. Within 1.5 eV of the Fermi level it is lowest (0.23) at +1.35 eV."]}, "run_times": {"this_property": ["Our DFT code, r²SCAN single point with density of states (9 atoms, 396 k-points, 2,420-point k-mesh for the density of states): 31 s on 16 vCPUs (Intel Xeon)."]}}